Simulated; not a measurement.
{"formula": "Na4AgF5", "space_group": "Immm", "property": "orbital make-up of the electronic states", "method": {"name": "r²SCAN, with Löwdin's projections of the states", "program": "our DFT code", "known_error": "In our tests on 61 crystals, our DFT code and VASP agreed within 0.05 eV on a centre and 1 point on a share nine times in ten, but another choice of orbitals often changes a share by 10 to 60% of itself, and typically moves a centre by 0.1 eV, or by 0.3 for an early metal's d and 0.7 for a metal's p."}, "notes": ["Our DFT code projects the states on free atoms' orbitals, made orthogonal by Löwdin's method, and our own script averages over energy, so counts and shares are approximate.", "A shell's centre is the mean energy of the middle 80% of its filled states, over all its element's atoms, and its marks are the means around their 10% and 90% points. Its count includes its share of the bonds, so a formally empty shell has one too.", "What a shell has below the lowest energy that is counted, as in the 2s bands of N, O and F, is left out, so its count can be short.", "Energies are from the valence-band top, and states are counted down to −12 eV. A shell may have gaps between its marks, so its centre is a mean and needn't be a level. Weight in a distant band can pull a mark far out, and the centre too.", "The shares of the highest filled and the lowest empty state are means over any states that are degenerate with them. Those within 0.3 eV can differ, since a flatter band nearby can outweigh that state.", "The remaining notes are on the crystal's structure and ground state.", "r²SCAN puts Cu's and Ag's filled d levels too high, so such a compound's gap is typically 1 to 2 eV too narrow, and can close."], "caution": "Some of these results are doubtful; see the notes after them.", "structure": {"cell": {"a": 3.266, "b": 4.675, "c": 16.746}, "sites": [["Na", "4i", 0, 0, 0.2043], ["Na", "4i", 0, 0, 0.3977], ["Ag", "2a", 0, 0, 0], ["F", "2d", 0.5, 0, 0.5], ["F", "4j", 0.5, 0, 0.1116], ["F", "4j", 0.5, 0, 0.3012]], "relaxed_in": "r²SCAN", "starting_structure": "a calculated one, made by putting other elements into a structure from the Materials Project or the Crystallography Open Database and relaxing it with the learned potential PET-OMat"}, "values": {"filled_shells": {"Ag 4d": {"electrons_per_atom": 9.9, "centre_eV": -1.54, "lower_mark_eV": -3.8, "upper_mark_eV": -0.6}, "F 2p": {"electrons_per_atom": 5.8, "centre_eV": -3.71, "lower_mark_eV": -4.6, "upper_mark_eV": -2.8}}, "shares_within_0.3_eV_of_the_valence_band_top_percent": {"Ag 4d": 71, "F 2p": 27, "the rest": 2}, "shares_within_0.3_eV_of_the_conduction_band_bottom_percent": {"F 2p": 9, "Ag 4d": 1, "the rest": 90}, "shares_of_the_highest_filled_state_percent": {"Ag 4d": 72, "F 2p": 27, "the rest": 1}, "shares_of_the_lowest_empty_state_percent": {"F 2p": 6, "Ag 4d": 1, "the rest": 93}}, "ground_state": {"method": "r²SCAN", "program": "our DFT code", "energy_above_hull_meV_per_atom": 15, "magnetic_order": "none"}, "notes_on_the_results": {"notes": ["The rest of the states lies in shells that aren't named, such as most elements' outer s, or in no orbital, as between the atoms. At the conduction-band bottom it is so large that the named shells are a poor description. Most metals' empty p shells aren't projected on, so their neighbours' counts and shares take in part of that weight."]}, "run_times": {"this_property": ["Our DFT code, r²SCAN single point with density of states (10 atoms, 8×8×8 k-mesh, 17×17×17 k-mesh for the density of states): 35 s on 16 vCPUs (Intel Xeon)."]}}